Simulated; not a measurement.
{"material": "amorphous C₄₂N₂₈Si₂₅H₅ at 2.903 g/cm³", "nominal_atomic_percent": {"C": 42.0, "H": 5.0, "N": 28.0, "Si": 25.0}, "how_its_cells_were_made": "Learned potentials (NEPs) cooled 6 melts of about 104 atoms (starting temperature 4000 K) at 8.8 to 35 K/ps, at the stated density. Of several coolings of each, the amorphous one of lowest energy was annealed by the learned potential PET-MAD. The amorphous ones were 4 from NEP89. VASP, in r²SCAN+rVV10 without spin, then relaxed each glass's atoms at 0 K. Springs hindered gas molecules from forming while it was hot. The density is an input. So fast a quench leaves far more dangling bonds than a real film has, and the composition may really crystallise or unmix.", "caution": "Some of these results are doubtful; see the notes after them.", "cell": "Number 1 of 4. One cell's values scatter about the glass's.", "atoms_in_the_cell": {"C": 44, "H": 5, "N": 29, "Si": 26}, "structure": {"method": "A learned potential's quench, last relaxed in r²SCAN+rVV10 by our DFT code.", "cubic_cell_side_angstrom": 9.848, "positions_angstrom": {"C": [[1.93, 4.76, 6.12], [9.5, 6.57, 8.98], [2.23, 2.45, 9.34], [0.93, 9.29, 5.88], [3.0, 4.68, 8.52], [0.05, 5.38, 8.43], [1.22, 5.83, 5.49], [3.35, 8.89, 5.6], [2.73, 9.3, 0.11], [2.2, 9.82, 5.87], [3.94, 8.69, 7.91], [0.09, 1.5, 6.56], [0.49, 3.99, 8.83], [2.75, 5.6, 9.7], [3.81, 1.03, 8.46], [1.78, 0.33, 0.58], [0.09, 0.05, 6.83], [4.51, 3.15, 9.64], [3.11, 7.0, 9.42], [9.44, 2.9, 9.0], [0.33, 3.71, 4.66], [2.51, 1.23, 6.38], [2.82, 5.29, 7.14], [1.33, 1.45, 9.67], [3.95, 1.11, 6.98], [3.3, 6.59, 6.95], [0.0, 1.59, 9.27], [8.16, 7.64, 0.92], [2.7, 7.94, 0.48], [4.57, 4.27, 8.72], [2.91, 7.47, 5.86], [9.5, 9.21, 7.97], [3.66, 2.06, 9.45], [9.18, 6.82, 0.56], [1.33, 2.15, 6.36], [9.05, 0.3, 9.06], [3.54, 9.61, 8.86], [1.31, 3.51, 5.78], [3.63, 7.38, 8.11], [1.89, 3.66, 8.79], [4.55, 2.2, 0.89], [9.22, 7.69, 7.93], [4.34, 9.42, 6.66], [1.65, 7.12, 5.44]], "H": [[8.99, 9.59, 0.16], [0.15, 5.48, 7.36], [9.41, 2.96, 4.7], [9.73, 7.35, 7.03], [1.67, 5.67, 9.79]], "N": [[7.99, 5.7, 5.66], [3.06, 0.81, 3.08], [5.16, 3.83, 7.44], [7.04, 0.79, 6.69], [1.72, 6.02, 2.34], [9.24, 6.59, 3.45], [3.89, 7.99, 2.82], [6.61, 8.7, 8.42], [7.6, 3.4, 7.01], [5.62, 6.83, 0.58], [6.61, 6.0, 7.89], [7.7, 2.01, 4.48], [7.56, 2.04, 1.87], [2.38, 3.41, 2.3], [4.4, 5.33, 2.49], [7.01, 4.63, 2.97], [6.84, 7.94, 5.84], [8.46, 9.36, 3.39], [6.39, 7.36, 3.27], [0.3, 1.58, 2.86], [5.53, 0.23, 4.32], [5.6, 5.32, 5.13], [7.13, 4.29, 0.13], [1.19, 8.68, 2.84], [0.61, 8.09, 5.32], [6.67, 1.72, 9.14], [6.37, 9.47, 1.32], [4.89, 2.89, 3.6], [9.5, 4.19, 1.91]], "Si": [[6.58, 4.82, 6.57], [9.41, 5.43, 4.8], [6.78, 6.57, 4.75], [5.96, 5.46, 9.39], [7.75, 3.84, 1.75], [1.49, 0.43, 2.38], [6.3, 1.33, 0.94], [7.38, 7.44, 7.41], [7.63, 3.17, 8.77], [7.38, 8.46, 2.43], [5.09, 6.88, 2.26], [2.32, 7.6, 2.21], [8.19, 2.03, 6.13], [5.49, 4.52, 3.58], [8.47, 1.25, 3.13], [6.59, 8.19, 0.15], [0.75, 3.26, 2.87], [3.68, 2.32, 2.55], [0.02, 5.88, 2.0], [5.94, 1.92, 4.49], [2.92, 4.96, 1.72], [6.04, 9.41, 5.87], [3.99, 9.39, 3.83], [5.31, 2.36, 6.65], [9.71, 8.2, 3.75], [7.32, 0.39, 8.34]]}}, "density": {"method": "It's an input.", "g_per_cm3": 2.9}, "pressure": {"method": "The static pressure at that density, in r²SCAN+rVV10 by our DFT code.", "known_error": "It was within 1.5 GPa of VASP's in 19 films. It depends on the quench, and isn't a prediction of a deposited film's stress.", "gpa": 5.0}, "thermal_conductivity": {"method": "Calculated by the harmonic theory of Allen and Feldman, in r²SCAN+rVV10 without spin, by our plane-wave PAW DFT code. That relaxed the cell's atoms again at its volume, to 0.003 eV/Å, and found its force constants by perturbation theory, at 500 eV and the k-point (¼, ¼, ¼). They were interpolated to 4×4×4 wavevectors. The long-ranged forces of the Born charges are left out in this cell, where the filled and empty levels at that k-point, which may be a defect's, lie within 0.5 eV, and the levels there are smeared by 0.05 eV. A mode's diffusivity sums its couplings to the others by the heat flux, and we gave that sum's delta function a Gaussian's standard deviation of 2.2 meV, which is four spacings of the lower half of the modes. The modes have Bose–Einstein statistics, and the structure is frozen at every temperature. Anharmonicity, the long free paths of sound waves, any electrons' heat and a film's interfaces are left out.", "known_error": "It failed its check, and can read far too low. For 17 films of silicon nitride, silicon and carbon at room temperature, it gave a median 0.7 of the measured value, and 0.4 to 1.0 for eight in ten. It told them apart no better than one constant does. Hydrogenated silicon came out at a third of the measured value, and a bulk diamond-like carbon at under a tenth. Three carbon films read 0.8 to 1.5 at room temperature, and 0.4 to 0.9 at 100 K.", "cautions": ["Some of these results are doubtful; see the notes after them."], "at_300_k_w_per_m_k": 1.54, "along_x_y_and_z_at_300_k_w_per_m_k": [1.26, 2.11, 1.24], "by_temperature_w_per_m_k": {"100 K": 0.511, "150 K": 0.86, "200 K": 1.15, "250 K": 1.37, "300 K": 1.54, "400 K": 1.77, "500 K": 1.91, "600 K": 2.0}, "notes_on_the_results": {"cautions": ["In this cell, halving or doubling the Gaussian changes the value at 100 K by 21%."]}}, "notes_on_the_results": {"caution": ["Some or all of this glass's cells have partly unmixed, into domains about as wide as a cell. So the values can depend on the cell's size, and needn't be a uniform glass's."], "remarks": ["2 of the 6 melts ended with crystallites or stacked layers, and are left out."]}, "run_times": ["r²SCAN+rVV10 relaxation, perturbation theory and Allen–Feldman sums in our DFT code (104 atoms): 438 s on 16 vCPUs (AMD EPYC)."]}